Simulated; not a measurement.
{"formula": "Cs2MgZn2S4", "space_group": "C2/m", "property": "band gap", "method": {"name": "HSE06, without phonons or spin–orbit coupling, but for the values that name the coupling", "program": "dft", "known_error": "In our tests on 150 semiconductors to which it gave 1 to 4 eV, HSE06 missed the measured gap by 0.3 eV on average, and was up to about 1 eV too narrow in ionic ones."}, "values": {"band_gap_eV": 3.96, "gap_type": "direct", "valence_top_at": "Γ", "conduction_bottom_at": "Γ", "least_direct_gap_eV": 3.96, "band_gap_with_spin_orbit_eV": 3.95}, "structure": {"cell": {"a": 15.128, "b": 3.876, "c": 7.875, "beta": 106.9}, "sites": [["Cs", "4i", 0.1293, 0, 0.5391], ["Mg", "2a", 0, 0, 0], ["Zn", "4i", 0.3301, 0, 0.0221], ["S", "4i", 0.2031, 0, 0.1571], ["S", "4i", 0.4775, 0, 0.2051]], "relaxed_in": "r²SCAN+rVV10", "starting_structure": "a calculated one from the Alexandria database"}, "ground_state": {"method": "r²SCAN+rVV10", "program": "dft", "energy_above_hull_meV_per_atom": 30, "band_gap_eV": 3.42, "magnetic_order": "none"}, "notes_on_the_results": {"notes": ["The gap with spin–orbit coupling is HSE06's, less the 0.01 eV that the coupling takes from the gap in r²SCAN on this structure."]}, "run_times": {"this_property": ["HSE06 single point with band energies (9 atoms, 30 k-points, bands at 6 k-points): 13 s on 16 vCPUs (Intel Xeon).", "r²SCAN single point, 2 runs (9 atoms): 8 s (48 k-points) and 19 s (200 k-points) on 4 vCPUs (Intel Xeon).", "r²SCAN single point with band energies (9 atoms, 48 k-points, bands at 108 k-points): 9 s on 16 vCPUs (Intel Xeon).", "r²SCAN single point with band energies (9 atoms, 48 k-points, bands at 30 k-points): 16 s on 4 vCPUs (Intel Xeon).", "r²SCAN+SOC single point with band energies (9 atoms, 48 k-points, with a search for the band edges over many further k-points): 16 s on 16 vCPUs (Intel Xeon).", "Together these used 13 vCPU-minutes.", "Of these, the runs added for a study of the band edges with spin–orbit coupling (methods run: r²SCAN, r²SCAN+SOC) used 9.5 vCPU-minutes.", "A calculation may also rest on runs that weren't added for it."]}}